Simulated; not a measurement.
{"formula": "Ba2CuAuP2", "space_group": "P-6m2", "property": "band gap", "method": {"name": "HSE06, without phonons or spin–orbit coupling, but for the values that name the coupling", "program": "dft", "known_error": "In our tests HSE06 closed several narrow gaps, of up to 0.3 eV, and an optical one of 0.75 eV. A zero can also be false where the real crystal has a lower symmetry."}, "structure": {"cell": {"a": 4.296, "c": 9.117}, "sites": [["Ba", "2g", 0, 0, 0.2455], ["Cu", "1c", "1/3", "2/3", 0], ["Au", "1f", "2/3", "1/3", 0.5], ["P", "1d", "1/3", "2/3", 0.5], ["P", "1e", "2/3", "1/3", 0]], "relaxed_in": "r²SCAN+rVV10", "starting_structure": "a calculated one from the Open Quantum Materials Database"}, "values": {"band_gap_eV": 0.0, "band_gap_with_spin_orbit_eV": 0.0}, "ground_state": {"method": "r²SCAN+rVV10", "program": "dft", "energy_above_hull_meV_per_atom": 15, "band_gap_eV": 0.0, "band_gap_with_spin_orbit_eV": 0.0, "magnetic_order": "none"}, "notes_on_the_results": {"notes": ["The valence and conduction bands overlap, by at least 0.28 eV.", "When HSE06 is made self-consistent with spin–orbit coupling, any gap is still under 0.05 eV."]}, "run_times": {"this_property": ["HSE06 single point with band energies (6 atoms, 147 k-points, bands at 4 k-points): 26 s on 16 vCPUs (AMD EPYC).", "HSE06+SOC single point with band energies (6 atoms, 147 k-points, bands at 2 k-points): 3.0 min on 16 vCPUs (AMD EPYC).", "Together these used 55 vCPU-minutes."]}}